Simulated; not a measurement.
{"fragment": "CHCCCCH", "formula": "C5H2", "face": "Mo(110)", "about": "Part of a network of reactions for the thermal atomic layer deposition of Mo on itself. The slab was cut from the crystal at rev-vdW-DF2's lattice (a = 3.149 Å), and is 6.7 Å thick, with its lowest 50% of atoms held. In rev-vdW-DF2's tests of this slab with Cl, CO and an adatom, a finer k-mesh than the energies' moved an energy of adsorption by up to 0.03 eV (1.5%), a wider cell (where the site was the same) by 0.02 eV (0.8%), and more held layers by 0.02 eV (0.9%), where the percentages are of those energies' mean size. ", "method": "Plane-wave PAW DFT. rev-vdW-DF2 made the structures and vibrations, from starts that learned potentials proposed, and r²SCAN+rVV10, optB88-vdW and RPBE are single points on those structures. optB88-vdW is close kin to rev-vdW-DF2, so their agreement shows little, and RPBE has no dispersion, so it binds large fragments too weakly. A star marks what is adsorbed. Each fragment is alone in its cell on a clean face, where a film that grows is crowded and rough. Energies are electronic, with no zero-point energy unless they say so. The slab is Mo64, with its lowest 32 atoms held, in a cell of 1.12 nm² by 22.5 Å, with a dipole correction. Its k-mesh is 2×2 shifted for structures and 3×3 for energies, which are extrapolated from a Gaussian smearing of 0.2 eV. Each energy had a search for lower electronic states. rev-vdW-DF2's also tested for a magnet, and the other methods have spin only where it found one. Free molecules and solids were relaxed in rev-vdW-DF2 too, in cells and meshes of their own, and each method has one cutoff for them and the slab. Atoms count as bonded within 1.22 times the sum of their covalent radii plus 0.1 Å, and hollows of different stacking aren't told apart. Wavenumbers are with the slab held still, so by the reduced mass the stretch of a bond to one of its atoms is too low, by up to about half where that atom is much the lighter.", "search": "The learned potential PET-MAD relaxed 112 starts, which were made by docking it at random sites. It then tried 96 changes to the lowest. Another learned potential relaxed 144 more starts. DFT relaxed 2 of the proposed structures.", "known_errors": ["Against 9 binding energies of H, O and small molecules on Ru, Rh and Ir, derived from measurements, the mean absolute error was 0.33 eV (29% of the mean size) in rev-vdW-DF2, 0.49 (43%) in r²SCAN+rVV10, 0.33 (29%) in optB88-vdW and 0.29 (25%) in RPBE. In rev-vdW-DF2, all of them were too strong. RPBE's error is mostly that of NH₃ and two alkanes, which it binds too weakly or not at all. In rev-vdW-DF2, 7 differences between them of over 0.2 eV (0.61 on average) were 25% off, and 100% had the right sign. So rev-vdW-DF2 missed our pass mark (0.2 eV and 25%, with differences under 50% off and 85% right in sign). Trends between faces are barely tested. No measured case had a halogen, a precursor or a large ligand, or was on Mo or a compound.", "A random 75 early fragments were searched again, about three times as hard and from another seed. In rev-vdW-DF2 that found a state over 0.1 eV lower (3% of a mean formation energy) in 6 of them, by at most 0.8 eV. The larger ones among them had had about 50 to 65 starts on PET-MAD, where later ones have 112."], "formation_energy_eV": {"reaction": "5 CH4(g) → CHCCCCH* + 9 H2(g)", "rev-vdW-DF2": 4.46, "r²SCAN+rVV10": 4.94, "optB88-vdW": 4.7, "RPBE": 6.18, "range": "1.72 eV, 34% of their mean size (0.48 eV without RPBE)", "signs": "agree"}, "in_rev-vdW-DF2": {"bonded": "C to 3 Mo (×5)", "bonds_to_the_slab_Å": {"C1–Mo(s)": [2.18, 2.3, 2.31], "C3–Mo(s)": [2.18, 2.22, 2.38], "C4–Mo(s)": [2.25, 2.25, 2.37], "C5–Mo(s)": [2.16, 2.17, 2.31], "C6–Mo(s)": [2.22, 2.23, 2.32]}, "own_bonds_Å": {"C1–H2": 1.1, "C1–C3": 1.43, "C3–C4": 1.43, "C4–C5": 1.43, "C5–C6": 1.47, "C6–H7": 1.1}, "bader_charge_e": -2.49, "bader_charges_e": {"C1": -0.59, "H2": 0.07, "C3": -0.48, "C4": -0.41, "C5": -0.53, "C6": -0.62, "H7": 0.08}, "work_function_eV": {"clean": 4.84, "with_it": 4.56}, "d_band_centre_of_the_bonded_atoms_when_clean_eV": -0.21, "largest_move_of_a_slab_atom_Å": 0.18, "wavenumbers_cm-1": "261 295 305 341 389 425 439 465 489 543 594 679 703 800 899 965 986 1171 1290 2952 2973", "poses_and_their_eV_above_it_on_the_structures_mesh": [["C to 3 Mo (×5)", 0.0], ["C to 3 Mo (×4); C to 1 Mo", 0.15]], "structure_Å": "C1 0.00 0.00 1.59; H2 -0.51 0.17 2.55; C3 1.08 -0.93 1.56; C4 1.13 -2.37 1.60; C5 2.31 -3.16 1.47; C6 3.70 -2.69 1.55; H7 4.13 -2.45 2.54; Mo(s) -0.41 -1.70 0.10; Mo(s) -1.21 0.96 0.05; Mo(s) 1.53 0.91 0.12; Mo(s) 2.53 -1.54 0.04; Mo(s) 0.74 -4.16 0.11; Mo(s) 3.48 -4.33 0.08; Mo(s) 5.19 -1.73 0.06"}, "run_times": ["a search for a fragment's poses with the learned potential PET-MAD (71 atoms): 326 s on 16 vCPUs (AMD EPYC).", "relaxations with a learned potential, and not DFT (71 atoms): 12 s on one shared H100.", "rev-vdW-DF2 relaxation of a slab, 3 runs (64 to 71 atoms): 29 to 121 s each on 16 vCPUs (AMD EPYC, Intel Xeon).", "rev-vdW-DF2 single point on a slab, with a search for lower electronic states, 3 runs (64 to 71 atoms): 19 to 433 s each on 16 vCPUs (AMD EPYC, Intel Xeon).", "r²SCAN+rVV10 single point on a slab, with a search for lower electronic states, 2 runs (64 to 71 atoms): 123 to 221 s each on 16 vCPUs (AMD EPYC, Intel Xeon).", "optB88-vdW single point on a slab, with a search for lower electronic states, 2 runs (64 to 71 atoms): 37 to 40 s each on 16 vCPUs (AMD EPYC).", "RPBE single point on a slab, with a search for lower electronic states, 2 runs (64 to 71 atoms): 32 to 38 s each on 16 vCPUs (AMD EPYC).", "rev-vdW-DF2 force constants of an adsorbate by finite differences in the DFT code, 2 runs (71 atoms): 308 to 745 s each on 16 vCPUs (AMD EPYC, Intel Xeon)."]}